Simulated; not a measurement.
{"formula": "Mg7In5", "space_group": "C2/m", "property": "orbital make-up of the electronic states", "method": {"name": "r²SCAN, with Löwdin's projections of the states", "program": "our DFT code", "known_error": "In our tests on 61 crystals, our DFT code and VASP agreed within 0.05 eV on a centre and 1 point on a share nine times in ten, but another choice of orbitals often changes a share by 10 to 60% of itself, and typically moves a centre by 0.1 eV, or by 0.3 for an early metal's d and 0.7 for a metal's p."}, "notes": ["Our DFT code projects the states on free atoms' orbitals, made orthogonal by Löwdin's method, and our own script averages over energy, so counts and shares are approximate.", "A shell's centre is the mean energy of the middle 80% of its filled states, over all its element's atoms, and its marks are the means around their 10% and 90% points. Its count includes its share of the bonds, so a formally empty shell has one too.", "Energies are from the Fermi level, and states are counted down to −17 eV. A shell may have gaps between its marks, so its centre is a mean and needn't be a level. Weight in a distant band can pull a mark far out, and the centre too.", "Densities of states are of both spins, and are converged to about 5%, except beside narrow peaks and in dips. Those at the Fermi level are averaged over about 0.1 eV, so beside a steep edge they take in its tail.", "These states are calculated without spin–orbit coupling, which would split In 5p."], "caution": "Some of these results are doubtful; see the notes after them.", "structure": {"cell": {"a": 15.827, "b": 3.357, "c": 11.834, "beta": 118.24}, "sites": [["Mg", "2a", 0, 0, 0], ["Mg", "4i", 0.1455, 0, 0.7522], ["Mg", "4i", 0.1664, 0, 0.5038], ["Mg", "4i", 0.4729, 0, 0.7469], ["In", "2d", 0, 0.5, 0.5], ["In", "4i", 0.191, 0, 0.2576], ["In", "4i", 0.3383, 0, 0.0088]], "relaxed_in": "r²SCAN", "starting_structure": "a calculated one from the Alexandria database"}, "values": {"filled_shells": {"In 5s": {"electrons_per_atom": 1.5, "centre_eV": -5.28, "lower_mark_eV": -8.2, "upper_mark_eV": -1.3}, "In 5p": {"electrons_per_atom": 2.8, "centre_eV": -2.93, "lower_mark_eV": -6.5, "upper_mark_eV": -0.6}}, "states_at_the_fermi_level_per_eV_per_atom": 0.38, "mean_states_per_eV_per_atom_in_ranges_from_the_fermi_level": {"−1.5 to 0 eV": 0.37, "−0.3 to 0 eV": 0.37, "0 to 0.3 eV": 0.4, "0 to 1.5 eV": 0.42}, "shares_at_the_fermi_level_percent": {"In 5p": 47, "In 5s": 13, "the rest": 40}, "states_at_the_fermi_level_per_eV_per_atom_of_its_element": {"In 5s": 0.12, "In 5p": 0.44}}, "ground_state": {"method": "r²SCAN", "program": "our DFT code", "energy_above_hull_meV_per_atom": 46, "magnetic_order": "none"}, "notes_on_the_results": {"notes": ["Within 1.5 eV of the Fermi level the density of states, per eV and atom and averaged over about 0.1 eV, is highest (0.45) at the upper end of that range. Within 1.5 eV of the Fermi level it is lowest (0.35) at −0.90 eV.", "The rest of the states lies in shells that aren't named, such as most elements' outer s, or in no orbital, as between the atoms. At the Fermi level it is so large that the named shells are a poor description. Most metals' empty p shells aren't projected on, so their neighbours' counts and shares take in part of that weight."]}, "run_times": {"this_property": ["Our DFT code, r²SCAN single point with density of states (12 atoms, 11×11×11 k-mesh, 20×20×20 k-mesh for the density of states): 4.0 min on 16 vCPUs (AMD EPYC)."]}}